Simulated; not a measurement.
{"formula": "AcH3F6", "space_group": "R3m", "property": "electric field gradients and quadrupole couplings", "method": {"name": "r²SCAN", "program": "dft", "known_error": "In our tests on 74 crystals, 83 quadrupole couplings of various elements lay typically 10% from the measured ones, and within 25% four times in five, though small ones can be far off."}, "notes": ["The gradients are for atoms at rest. Vzz is the tensor's principal value of largest size. A coupling is the size of eQVzz/h, for the isotope's tabulated quadrupole moment Q (Stone, IAEA, INDC(NDS)-0833, 2021). A site's number counts its element's sites in the structure's order.", "We haven't compared a gradient at Ac with measurement, so the known error doesn't cover it.", "Our tests had no ²H.", "The values leave out spin–orbit coupling.", "The remaining notes are on the crystal's structure and ground state.", "The gap of a halide in r²SCAN is typically 25 to 35% too narrow, by our tests."], "caution": "The crystal's structure or ground state is in some doubt; see the notes after the results.", "structure": {"cell": {"a": 10.907, "c": 4.05}, "sites": [["Ac", "3a", 0, 0, 0], ["H", "9b", 0.1494, 0.8506, 0.5749], ["F", "9b", 0.0841, 0.9159, 0.4975], ["F", "9b", 0.2006, 0.7994, 0.6634]], "relaxed_in": "r²SCAN", "starting_structure": "a calculated one from the Alexandria database"}, "values": {"sites": {"Ac": {"Vzz_1e21_V_per_m2": -19.6, "asymmetry": 0.0}, "H": {"Vzz_1e21_V_per_m2": 1.53, "asymmetry": 0.05, "Vzz_axis": "towards a neighbouring F", "isotope": "2H", "quadrupole_coupling_size_MHz": 0.106, "highest_NQR_line_MHz": 0.081}, "F1": {"Vzz_1e21_V_per_m2": 7.52, "asymmetry": 0.73}, "F2": {"Vzz_1e21_V_per_m2": 16.4, "asymmetry": 0.01}}}, "ground_state": {"method": "r²SCAN", "program": "dft", "energy_above_hull_meV_per_atom": 68, "magnetic_order": "none"}, "notes_on_the_results": {"notes": ["Among the atoms of H, Vzz lies along 3 different directions.", "The remaining notes are on the crystal's structure and ground state.", "The crystal lies 68 meV per atom above another structure of this formula, one from our own calculations in space group Pm-3."]}, "run_times": {"this_property": ["r²SCAN single point with electric field gradients (10 atoms, 320 k-points): 8 s on 4 vCPUs (AMD EPYC)."]}}